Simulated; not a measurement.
{"formula": "MnFeRuAs", "space_group": "F-43m", "property": "magnetocrystalline anisotropy and orbital moments", "method": {"name": "r²SCAN with spin–orbit coupling, in the projected form, by second variation, summed by tetrahedra", "program": "dft", "known_error": "On 20 ferromagnetic metals in our tests, given their measured structures and orders, it had the measured easy direction for 16 and the anisotropy constant within a factor of two for 10, but another order can reverse its sign. r²SCAN has no unique form for spins that can tilt. On 60 random magnets with small cells, in the DFT code but with smearing, older PAW data and coarser k-meshes, the spin–orbit part in its multicollinear form, which we trust less, differed from the projected form's by a median of 21%, and had the other sign for 6. In the projected form, second variation came within 10% of self-consistent runs for 56 of the 58 of those that had both."}, "notes": ["The anisotropy is for 0 K, and includes the dipolar energy. We haven't tested the orbital moments against measurements.", "The remaining notes are on the crystal's structure and ground state.", "r²SCAN puts the magnetic metals Cr, Fe and Co too low in energy beside many of their compounds, so one that has been made can seem unstable, most of all where that element is among its competing phases.", "r²SCAN can give a metal moments that are too large, or that the real one lacks, and can choose the wrong order."], "caution": "The crystal's structure or ground state is in some doubt; see the notes after the results.", "values": {"anisotropy_constant_MJ_per_m3": -1.27, "anisotropy_energy_meV_per_magnetic_atom": -0.2, "easy_plane_at_right_angles_to": "[1 −1 1]", "direction_is_clear_of_the_k_point_error": true, "orbital_moments_μB": {"spins along [1 −1 1]": {"Mn": 0.023, "Fe": 0.022, "As": -0.002}, "spins along [110]": {"Mn": 0.023, "Fe": 0.029, "As": 0.001}}}, "structure": {"cell": {"a": 5.904}, "sites": [["Mn", "4a", 0, 0, 0], ["Fe", "4c", 0.25, 0.25, 0.25], ["Ru", "4d", 0.75, 0.75, 0.75], ["As", "4b", 0.5, 0.5, 0.5]], "relaxed_in": "r²SCAN", "starting_structure": "a calculated one from the Open Quantum Materials Database"}, "ground_state": {"method": "r²SCAN", "program": "dft", "energy_above_hull_meV_per_atom": 233, "magnetic_order": "antiferromagnetic"}, "notes_on_the_results": {"notes": ["In the calculated order, spins are opposed in 1/4 of the Fe–Mn pairs at 2.56 Å. The real crystal's pattern can be another.", "Spin–orbit coupling is added to the collinear state by second variation. In r²SCAN the spin moments within atomic spheres are Mn ±3.33, Fe ±1.92 μB. The magnetic atoms are taken to be those of Mn and Fe.", "The spins lie in the plane at right angles to [1 −1 1]. Along [1 −1 1] they cost 0.204 meV per magnetic atom more, so K = −1.27 MJ/m³, to within about 0.01 from the k-points and how they are summed. The order has less symmetry than the crystal, and this is for the domain whose spins are reversed by the shortest step along [101] and kept by that along [011].", "In meV per magnetic atom, the energy along [110] less that along [1 −1 1] is made of −0.093 from spin–orbit coupling in second variation with smearing, −0.002 from removing the smearing and −0.109 from the dipolar fields between the atoms (without a sample's shape). Half the change in each element's spin–orbit energy is Mn +0.016, Fe +0.080, Ru −0.188, As +0.000. That splits what two elements cause together equally between them, and would add up to the first part if second order were exact.", "Orbital moments are means over a site's atoms, projected on orthogonalised (Löwdin) atomic orbitals, in second variation, and positive where parallel to the atom's spin.", "The dipolar part is summed over the spin density of the run without spin–orbit coupling. It leaves out each atom's field on itself, taking an atom to be all the points that lie nearest to it.", "In its projected form, r²SCAN sees the spin density only along the direction that is being tested, so a tilt of the spins away from that direction has no exchange field.", "The finest k-mesh has 3,136 points. The directions' energies are summed on it by tetrahedra, which have no smearing but converge more slowly with the k-mesh. The density, the spin and orbital moments and the elements' shares have a Gaussian smearing of 0.1 eV. The PAW data and the cutoff, of 561 eV, are the defaults of the DFT code.", "The remaining notes are on the crystal's structure and ground state.", "In its magnetic order, a distortion strains the crystal by up to 1.5% and shifts atoms by up to 0.05 Å, which is averaged out in the structure that is given."]}, "run_times": {"this_property": ["r²SCAN single point (8 atoms, 392 k-points, spin-polarised): 24 s on 4 vCPUs (Intel Xeon).", "NumPy and SciPy, dipolar sum over the spin density: 3 s on 4 vCPUs (Intel Xeon).", "r²SCAN single point with force-theorem magnetic anisotropy, continued from the converged state, 2 runs (8 atoms, 392 k-points, spin-polarised): 64 s and 4.4 min (3,136-point k-mesh for the non-self-consistent bands) on 4 vCPUs (Intel Xeon).", "Together these used 24 vCPU-minutes."]}}